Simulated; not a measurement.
{"formula": "Fe2SbTe3", "space_group": "Pm", "property": "altermagnetism and spin splitting", "method": {"name": "r²SCAN", "program": "dft", "known_error": "Its classing of a given order agreed with a second analysis for all 137 antiferromagnets in our tests, so it is as sure as the calculated order and structure."}, "notes": ["The values leave out spin–orbit coupling.", "The remaining notes are on the crystal's structure and ground state.", "r²SCAN can give a metal moments that are too large, or that the real one lacks, and can choose the wrong order."], "caution": "The crystal's structure or ground state is in some doubt; see the notes after the results.", "values": {"is_altermagnet": false, "largest_spin_moment_within_a_sphere_μB": 1.45}, "structure": {"cell": {"a": 5.342, "b": 3.8, "c": 6.322, "beta": 90.85}, "sites": [["Fe", "1a", 0, 0, 0], ["Fe", "1b", 0.4972, 0.5, 0.5024], ["Sb", "1a", 0.783, 0, 0.3543], ["Te", "1a", 0.2053, 0, 0.6394], ["Te", "1b", 0.2756, 0.5, 0.139], ["Te", "1b", 0.7204, 0.5, 0.8642]], "relaxed_in": "r²SCAN", "starting_structure": "a calculated one from the Materials Project"}, "ground_state": {"method": "r²SCAN", "program": "dft", "energy_above_hull_meV_per_atom": 96, "magnetic_order": "antiferromagnetic", "kind_of_order_is_decided_in_this_method": false}, "notes_on_the_results": {"notes": ["In the calculated order, spins are parallel out to 3.80 Å, and opposed in all of the Fe2–Fe2 pairs at 5.34 Å and in all at 6.32 Å. An element's sites are numbered as they come in the structure. The real crystal's pattern can be another.", "It isn't an altermagnet, since a translation takes one spin's atoms to the other's, which makes the two spins' bands the same at every k-point. None of the orders that were searched is one.", "The remaining notes are on the crystal's structure and ground state.", "The magnetic order is undecided, since the lowest states are too close to rank with confidence."]}}